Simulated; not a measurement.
{"formula": "KBaCrS4", "space_group": "P2_1/m", "property": "magnetic ground state among collinear orders", "method": {"name": "r²SCAN+rVV10", "program": "dft", "known_error": "On metals of V to Ni other than oxides and halides in our tests, it told rightly whether a magnet has a net moment or is an antiferromagnet in 82 of 96, made strong magnets' net moments 14% too large on average, and gave moments to 13 of 22 that have no magnetic order. Its competing phases and elements may have used any of our builds. Put on one zero, their energies agreed within 0.13 meV per atom in nine of ten, but about one magnetic run in fifty ended in another state."}, "notes": ["The moments are spins alone, and a site's is that within a sphere whose radius is about 0.4 of its atom's shortest bond.", "A label such as S2 counts that element's sites, in the structure's order.", "The polarisation is averaged over about 0.1 eV.", "Without a U, r²SCAN+rVV10 can turn an insulating sulfide or selenide with moments into a metal, as r²SCAN did GaV₄S₈ in our tests, though most such metals had no gap in HSE06 either.", "r²SCAN+rVV10 can give a metal moments that are too large, or that the real one lacks, and can choose the wrong order."], "caution": "Some of these results are doubtful; see the notes after them.", "values": {"magnetic_order": "ferromagnetic", "kind_of_order_is_decided_in_this_method": true, "net_moment_μB_per_formula_unit": 1.0, "magnetisation_T": 0.063, "site_moments_μB": {"Cr": 1.06, "S2": -0.06, "S3": -0.05}, "spin_polarisation_at_fermi_level_percent": 100, "whole_band_gap_of_the_insulating_spin_eV": 1.81, "list_of_orders": [{"order": "parallel spins", "energy_meV_per_magnetic_atom": 0}, {"order": "spins opposed in none of the Cr–Cr pairs at 5.79 Å, all at 5.86 Å and none at 6.22 Å", "energy_meV_per_magnetic_atom": 5.6}, {"order": "spins opposed in none of the Cr–Cr pairs at 5.79 Å, none at 5.86 Å and all at 6.22 Å", "energy_meV_per_magnetic_atom": 11.1}, {"order": "spins opposed in 1/4 of the Cr–Cr pairs at 5.79 Å, 1/4 at 5.86 Å and 1/4 at 6.22 Å", "energy_meV_per_magnetic_atom": 12.9}, {"order": "spins opposed in all of the Cr–Cr pairs at 5.79 Å, none at 5.86 Å and none at 6.22 Å", "energy_meV_per_magnetic_atom": 14.1}]}, "structure": {"cell": {"a": 6.587, "b": 6.569, "c": 9.041, "beta": 108.92}, "sites": [["K", "2e", 0.1743, 0.25, 0.4113], ["Ba", "2e", 0.2787, 0.25, 0.967], ["Cr", "2e", 0.6753, 0.25, 0.7756], ["S", "2e", 0.8302, 0.25, 0.0264], ["S", "2e", 0.8972, 0.25, 0.6527], ["S", "4f", 0.4721, 0.5048, 0.7209]], "relaxed_in": "r²SCAN+rVV10", "starting_structure": "a calculated one from the Alexandria database"}, "ground_state": {"method": "r²SCAN+rVV10", "program": "dft", "energy_above_hull_meV_per_atom": 95}, "notes_on_the_results": {"notes": ["By their coarse meshes of k-points, the list's energies can be several meV off.", "This is the lowest state found from 22 collinear starts. The list's distances and energies, per Cr, are from rougher runs with fewer k-points, on the structure relaxed from parallel spins. With the full k-points, and relaxed only where that promised a gain, the best other state lies 5.7 meV per Cr higher. The list leaves out further states, from +13.1 up.", "It is a half-metal, with its gap in the minority spin."]}}